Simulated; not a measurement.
{"formula": "NaSn", "space_group": "I4_1/acd", "property": "electric field gradients and quadrupole couplings", "method": {"name": "r²SCAN", "program": "dft", "known_error": "In our tests on 74 crystals, 83 quadrupole couplings of various elements lay typically 10% from the measured ones, and within 25% four times in five, though small ones can be far off."}, "notes": ["The gradients are for atoms at rest. Vzz is the tensor's principal value of largest size. A coupling is the size of eQVzz/h, for the isotope's tabulated quadrupole moment Q (Stone, IAEA, INDC(NDS)-0833, 2021). A site's number counts its element's sites in the structure's order.", "Spin–orbit coupling is left out, which can move the gradients at and beside Sn. In our tests it moved some heavy elements' by next to nothing, and Bi's in Bi₂Se₃ by over half.", "The remaining notes are on the crystal's structure and ground state.", "A real form can lie above another if it is made at high pressure or temperature. DFT can also misrank two forms, as r²SCAN puts rutile above anatase, and hcp Co above bcc."], "caution": "Some of these results are doubtful; see the notes after them.", "structure": {"origin_choice": 2, "cell": {"a": 10.44, "c": 17.43}, "sites": [["Na", "16e", 0.1252, 0, 0.25], ["Na", "16f", 0.128, 0.378, 0.125], ["Sn", "32g", 0.07, 0.1253, 0.4357]], "relaxed_in": "r²SCAN", "starting_structure": "a measured one from the Crystallography Open Database"}, "values": {"sites": {"Na1": {"Vzz_1e21_V_per_m2": 0.56, "asymmetry": 0.94, "Vzz_axis": "at 54° to its shortest bond (to Sn)", "isotope": "23Na", "quadrupole_coupling_size_MHz": 1.4, "highest_NQR_line_MHz": 0.794}, "Na2": {"Vzz_1e21_V_per_m2": 0.84, "asymmetry": 0.65, "Vzz_axis": "at right angles to c", "isotope": "23Na", "quadrupole_coupling_size_MHz": 2.12, "highest_NQR_line_MHz": 1.13}, "Sn": {"Vzz_1e21_V_per_m2": -6.76, "asymmetry": 0.63}}}, "ground_state": {"method": "r²SCAN", "program": "dft", "energy_above_hull_meV_per_atom": 8, "magnetic_order": "none"}, "notes_on_the_results": {"notes": ["Where the asymmetry is near 1, Vzz's sign and axis say little.", "The remaining notes are on the crystal's structure and ground state.", "The crystal lies 8 meV per atom above another structure of this formula, one from our own calculations in space group I4_1/a.", "At its size, the gap in r²SCAN is typically 20 to 40% too narrow, by our tests, and can be under half the real one."]}, "run_times": {"this_property": ["r²SCAN single point with electric field gradients (32 atoms, 75 k-points): 15 s on 16 vCPUs (AMD EPYC)."]}}